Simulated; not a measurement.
{"formula": "BaVOF4", "space_group": "Fdd2", "property": "magnetic ground state among collinear orders", "method": {"name": "r²SCAN+U (U = 1 eV on V)", "program": "dft", "known_error": "On oxides and halides with a U in our tests, it told rightly whether a magnet has a net moment or is an antiferromagnet in 158 of 184, missed measured ordered moments by 0.3 μB on average, and gave an order to 10 of 11 that really have none."}, "notes": ["The moments are spins alone, and a site's is that within a sphere whose radius is about 0.4 of its atom's shortest bond.", "A real form can lie above another if it is made at high pressure or temperature. DFT can also misrank two forms, as r²SCAN puts rutile above anatase, and hcp Co above bcc.", "In our tests on five chlorides and bromides, the gap in r²SCAN with a U was up to 1.5 eV too narrow. We have tested no fluoride, whose gap may be several eV too narrow.", "A U can give moments to a compound with one d electron that really has none, as it does the metal SrVO₃, and VO₂, whose ions really pair."], "caution": "Some of these results are doubtful; see the notes after them.", "values": {"magnetic_order": "ferromagnetic", "kind_of_order_is_decided_in_this_method": false, "net_moment_μB_per_formula_unit": 1.0, "magnetisation_T": 0.12, "site_moments_μB": {"V": 0.73, "O": -0.11}, "list_of_orders": [{"order": "spins opposed in none of the V–V pairs at 3.78 Å, none at 5.39 Å and all at 5.63 Å", "energy_meV_per_magnetic_atom": -0.1}, {"order": "parallel spins", "energy_meV_per_magnetic_atom": 0}, {"order": "spins opposed in 1/4 of the V–V pairs at 3.78 Å, half at 5.39 Å and half at 5.63 Å", "energy_meV_per_magnetic_atom": 0.1}, {"order": "spins opposed in half of the V–V pairs at 3.78 Å, none at 5.39 Å and half at 5.63 Å", "energy_meV_per_magnetic_atom": 0.2}, {"order": "spins opposed in all of the V–V pairs at 3.78 Å, none at 5.39 Å and all at 5.63 Å", "energy_meV_per_magnetic_atom": 0.4}]}, "structure": {"cell": {"a": 7.868, "b": 27.656, "c": 7.359}, "sites": [["Ba", "16b", 0.0088, 0.1956, 0], ["V", "16b", -0.0021, 0.1729, 0.5045], ["O", "16b", 0.0898, 0.4536, 0.8193], ["F", "16b", 0.017, 0.1185, 0.6774], ["F", "16b", 0.0889, 0.2811, 0.8346], ["F", "16b", 0.0829, 0.1376, 0.3017], ["F", "16b", 0.086, 0.0493, 0.9205]], "relaxed_in": "r²SCAN+U (U = 1 eV on V)", "starting_structure": "a measured one from the Crystallography Open Database"}, "ground_state": {"method": "r²SCAN+U", "program": "dft", "energy_above_hull_meV_per_atom": 15}, "notes_on_the_results": {"notes": ["By their coarse meshes of k-points, the list's energies can be several meV off.", "The lowest orders that were compared lie within 1 meV per magnetic atom of each other, so in this method the crystal would order only below about 10 K, if at all, unless other pairs of spins couple more strongly.", "The crystal lies 15 meV per atom above another structure of this formula, one built by analogy with a form of BaTiOF₄, in space group Pca2_1.", "The magnetic order is undecided, since the lowest states are too close to rank with confidence. One of them has opposed spins and no net moment, and the values are for another.", "No state is clearly lower than this one, of those found from 13 collinear starts. The list's distances and energies, per V, are from rougher runs with fewer k-points, on the structure relaxed from parallel spins. With the full k-points, and relaxed only where that promised a gain, the best other state lies 0.1 meV per V lower. That is so slight that parallel spins are shown by convention. In the rougher runs, an opposed order at +0.4 meV per V has a gap in r²SCAN+U that is 0.14 eV wider than parallel spins'. The list leaves out further states, from +0.2 up.", "The electrons with a U may settle in several states, and this is the lowest that a search found in this cell."]}}